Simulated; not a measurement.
{"formula": "C13H11NO3S", "space_group": "P-1", "property": "orbital make-up of the electronic states", "method": {"name": "r²SCAN+rVV10, with Löwdin's projections of the states", "program": "our DFT code", "known_error": "In our tests on 61 crystals, our DFT code and VASP agreed within 0.05 eV on a centre and 1 point on a share nine times in ten, but another choice of orbitals often changes a share by 10 to 60% of itself, and typically moves a centre by 0.1 eV, or by 0.3 for an early metal's d and 0.7 for a metal's p."}, "notes": ["Our DFT code projects the states on free atoms' orbitals, made orthogonal by Löwdin's method, and our own script averages over energy, so counts and shares are approximate.", "A shell's centre is the mean energy of the middle 80% of its filled states, over all its element's atoms, and its marks are the means around their 10% and 90% points. Its count includes its share of the bonds, so a formally empty shell has one too.", "What a shell has below the lowest energy that is counted, as in the 2s bands of N, O and F, is left out, so its count can be short.", "Energies are from the valence-band top, and states are counted down to −12 eV. A shell may have gaps between its marks, so its centre is a mean and needn't be a level. Weight in a distant band can pull a mark far out, and the centre too.", "The shares of the highest filled and the lowest empty state are means over any states that are degenerate with them. Those within 0.3 eV can differ, since a flatter band nearby can outweigh that state.", "The rest of the states lies in shells that aren't named, such as most elements' outer s, or in no orbital, as between the atoms.", "The remaining notes are on the crystal's structure and ground state.", "In a crystal of molecules, the gap in r²SCAN+rVV10 was typically 35 to 45% narrower than by G₀W₀ in our tests."], "values": {"filled_shells": {"C 2p": {"electrons_per_atom": 2.8, "centre_eV": -4.9, "lower_mark_eV": -9.4, "upper_mark_eV": -1.2}, "H 1s": {"electrons_per_atom": 0.7, "centre_eV": -5.71, "lower_mark_eV": -9.8, "upper_mark_eV": -3.0}, "O 2p": {"electrons_per_atom": 4.3, "centre_eV": -4.05, "lower_mark_eV": -8.5, "upper_mark_eV": -1.3}, "N 2p": {"electrons_per_atom": 1.9, "centre_eV": -8.23, "lower_mark_eV": -8.9, "upper_mark_eV": -6.5}, "S 3p": {"electrons_per_atom": 3.8, "centre_eV": -2.84, "lower_mark_eV": -7.2, "upper_mark_eV": -0.2}}, "shares_within_0.3_eV_of_the_valence_band_top_percent": {"C 2p": 57, "S 3p": 20, "O 2p": 17, "H 1s": 2, "the rest": 3}, "shares_within_0.3_eV_of_the_conduction_band_bottom_percent": {"O 2p": 39, "C 2p": 29, "N 2p": 25, "S 3p": 5, "the rest": 3}, "shares_of_the_highest_filled_state_percent": {"S 3p": 50, "C 2p": 46, "O 2p": 2, "the rest": 1}, "shares_of_the_lowest_empty_state_percent": {"O 2p": 42, "C 2p": 26, "N 2p": 25, "S 3p": 4, "the rest": 3}}, "structure": {"cell": {"a": 7.625, "b": 8.898, "c": 9.178, "alpha": 67.5, "beta": 81.16, "gamma": 82.25}, "sites": [["C", "2i", 0.0096, 0.2524, 0.3873], ["C", "2i", 0.0122, 0.321, 0.2216], ["C", "2i", 0.1465, 0.2762, 0.1226], ["C", "2i", 0.1526, 0.136, 0.4461], ["C", "2i", 0.2106, 0.7716, 0.0483], ["C", "2i", 0.2743, 0.3796, 0.6719], ["C", "2i", 0.2862, 0.1613, 0.1837], ["C", "2i", 0.2882, 0.0915, 0.3458], ["C", "2i", 0.2992, 0.5451, 0.624], ["C", "2i", 0.39, 0.2617, 0.7657], ["C", "2i", 0.4407, 0.591, 0.6726], ["C", "2i", 0.4425, 0.5261, 0.2324], ["C", "2i", 0.4665, 0.6916, 0.187], ["H", "2i", 0.0959, 0.5912, 0.8285], ["H", "2i", 0.1421, 0.3302, -0.0048], ["H", "2i", 0.1232, 0.7008, 0.1511], ["H", "2i", 0.1399, 0.8859, 0.981], ["H", "2i", 0.1625, 0.345, 0.6352], ["H", "2i", 0.2569, 0.7027, 0.9712], ["H", "2i", 0.3332, 0.4873, 0.1966], ["H", "2i", 0.3901, 0.125, 0.1064], ["H", "2i", 0.3721, 0.1328, 0.8039], ["H", "2i", 0.3932, 0.0015, 0.3982], ["H", "2i", 0.4599, 0.7192, 0.6364], ["O", "2i", 0.0414, 0.0873, 0.7059], ["O", "2i", 0.2944, 0.9607, 0.6603], ["O", "2i", 0.3585, 0.8146, 0.0981], ["N", "2i", 0.1638, 0.0561, 0.614], ["S", "2i", 0.164, 0.6935, 0.4876]], "relaxed_in": "r²SCAN+rVV10", "starting_structure": "a measured one from the Crystallography Open Database"}, "ground_state": {"method": "r²SCAN+rVV10", "program": "our DFT code", "energy_above_hull_meV_per_atom": 337, "magnetic_order": "none"}, "notes_on_the_results": {"notes": ["The remaining notes are on the crystal's structure and ground state.", "Its volume ends 8% smaller than in the measured structure from which it began. The calculation leaves out thermal and zero-point expansion."]}, "run_times": {"this_property": ["Our DFT code, r²SCAN+rVV10 single point with density of states (58 atoms, 36 k-points, 392-point k-mesh for the density of states): 71 s on 16 vCPUs (AMD EPYC)."]}}